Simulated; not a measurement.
{"formula": "AuIn2Te", "space_group": "R-3m", "property": "electric field gradients and quadrupole couplings", "method": {"name": "r²SCAN+rVV10", "program": "dft", "known_error": "These runs use's own PAW data, which differ from the ground state's."}, "notes": ["The gradients are for atoms at rest. Vzz is the tensor's principal value of largest size. A coupling is the size of eQVzz/h, for the isotope's tabulated quadrupole moment Q (Stone, IAEA, INDC(NDS)-0833, 2021).", "Spin–orbit coupling is left out, which can move the gradients at and beside Au, In and Te. In our tests it moved some heavy elements' by next to nothing, and Bi's in Bi₂Se₃ by over half."], "caution": "Some of these results are doubtful; see the notes after them.", "structure": {"cell": {"a": 4.16, "c": 20.606}, "sites": [["Au", "3a", 0, 0, 0], ["In", "6c", 0, 0, 0.2608], ["Te", "3b", 0, 0, 0.5]], "relaxed_in": "r²SCAN+rVV10", "starting_structure": "a calculated one from the Alexandria database"}, "values": {"sites": {"Au": {"Vzz_1e21_V_per_m2": 2.82, "asymmetry": 0.01, "Vzz_axis": "along c", "isotope": "197Au", "quadrupole_coupling_size_MHz": 37.3, "highest_NQR_line_MHz": 18.7}, "In": {"Vzz_1e21_V_per_m2": 0.91, "asymmetry": 0.0, "isotope": "115In", "quadrupole_coupling_size_MHz": 17.0, "highest_NQR_line_MHz": 2.84}, "Te": {"Vzz_1e21_V_per_m2": 13.5, "asymmetry": 0.01}}}, "ground_state": {"method": "r²SCAN+rVV10", "program": "dft", "energy_above_hull_meV_per_atom": 76, "magnetic_order": "none"}, "notes_on_the_results": {"notes": ["At Au, a coarser mesh of k-points changes the gradient by 6%.", "By Löwdin's projections in the DFT code, Au's d orbitals hold 9.67 electrons, and dxy + dx²−y² − (dxz + dyz)/2 − dz² is −0.01, with z along the axis of Vzz. These counts move charge from anions to cations, so they compare only between sites with like neighbours, and to about 0.03 electron. A positive imbalance makes Vzz more positive, but uneven p orbitals, which aren't counted, often outweigh it.", "The gradient at Au is less sure than the known error says. Those of linear gold(I) were 11 to 38% too small, and those of square-planar gold(III) up to 1.9 mm/s off, most of all where the measured one is near zero.", "At In and Te, a coarser mesh of k-points may change the gradient by up to a quarter, or by 0.04 × 10²¹ V/m² where it is small.", "The remaining notes are on the crystal's structure and ground state.", "The crystal's relaxation began in space group C2/m with 4 atoms in the primitive cell, and ended within 0.03 Å of the higher symmetry of space group R-3m."]}, "run_times": {"this_property": ["r²SCAN+rVV10 single point with electric field gradients (4 atoms, 10,206 k-points): 36 s on 16 vCPUs (Intel Xeon).", "r²SCAN+rVV10 single point with electric field gradients on a coarser k-mesh as a check (4 atoms, 4,000 k-points): 1.9 min on 4 vCPUs (Intel Xeon).", "r²SCAN+rVV10 single point (4 atoms, 2,048 k-points): 19 s on 16 vCPUs (AMD EPYC).", "Together these used 22 vCPU-minutes."]}}